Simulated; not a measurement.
{"formula": "Ir2ZnIn4", "space_group": "R-3m", "property": "Mössbauer parameters", "of": {"nucleus": "193Ir"}, "method": {"name": "r²SCAN", "program": "dft", "known_error": "These runs use's own PAW data, which differ from the ground state's."}, "notes": ["Spin–orbit coupling is left out, which can move the gradients at and beside Ir and In. In our tests it moved some heavy elements' by next to nothing, and Bi's in Bi₂Se₃ by over half."], "structure": {"cell": {"a": 4.471, "c": 26.351}, "sites": [["Ir", "6c", 0, 0, 0.0934], ["Zn", "3a", 0, 0, 0], ["In", "6c", 0, 0, 0.1995], ["In", "6c", 0, 0, 0.3973]], "relaxed_in": "r²SCAN", "starting_structure": "a calculated one from the Alexandria database"}, "values": {"sites": {"Ir": {"isomer_shift_mm_per_s": 0.4, "quadrupole_splitting_mm_per_s": -0.81, "Vzz_1e21_V_per_m2": -5.26, "asymmetry": 0, "Vzz_axis": "along c (towards a neighbouring Zn)"}}}, "ground_state": {"method": "r²SCAN", "program": "dft", "energy_above_hull_meV_per_atom": 74, "magnetic_order": "none"}, "notes_on_the_results": {"notes": ["The parameters are for atoms at rest. Velocities are for the γ ray of 73 keV. The splitting has the sign of eQVzz, for the ground level's tabulated quadrupole moment Q of +751 mb (Stone, IAEA, INDC(NDS)-0833, 2021).", "At Ir, a coarser mesh of k-points changes the quadrupole splitting by 0.06 mm/s.", "By Löwdin's projections in the DFT code, Ir's d orbitals hold 8.33 electrons, and dxy + dx²−y² − (dxz + dyz)/2 − dz² is +0.03, with z along the axis of Vzz. These counts move charge from anions to cations, so they compare only between sites with like neighbours, and to about 0.03 electron. A positive imbalance makes Vzz more positive, but uneven p orbitals, which aren't counted, often outweigh it.", "The isomer shift is against Ir metal, from the density at the nucleus by a straight line that is fitted to the measured shifts of 7 sites. So few sites make the known error itself unsure, and five of them are complex ions, which we calculated in salts of our own choice."]}, "run_times": {"this_property": ["r²SCAN single point with electric field gradients (7 atoms, 2,916 k-points): 64 s on 4 vCPUs (Intel Xeon).", "r²SCAN single point with electric field gradients on a coarser k-mesh as a check (7 atoms, 1,372 k-points): 18 s on 4 vCPUs (Intel Xeon).", "r²SCAN single point (7 atoms, 722 k-points): 21 s on 4 vCPUs (AMD EPYC).", "Together these used 6.9 vCPU-minutes."]}}